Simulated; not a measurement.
{"property": "core-level binding energies and their shifts (XPS)", "surface": "amorphous SiO₂ with 4.1 OH per nm²", "species": "HexSH (hexanethiol), adsorbed whole. No atom of it is within bonding distance of the surface. It accepts 2 hydrogen bonds.", "structure_from": "r²SCAN+rVV10 in our DFT code relaxed it, after a search with a learned potential. It's the lowest structure found in which the adsorbate stays whole, and its reactions, which may lead lower, weren't searched for. In that functional it lies at -1.05 eV from the clean slab and the free adsorbate.", "series": ["Core levels after adsorption of H2S and the thiols, RSH, on amorphous SiO₂ with 4.1 OH per nm², changing the group R", "Core levels after adsorption of HexSH on hydroxylated amorphous oxides, changing the oxide", "Core levels after adsorption of HexSH on the metals, nitrides and oxides that meet in selective deposition, changing the surface", "Core levels after adsorption of HexSH on amorphous SiO₂, changing how the surface is ended"], "slab": "The slab was cut from a glass that the learned potential PET-MAD-S 1.6 quenched from the melt, and that r²SCAN+rVV10 relaxed to zero stress. Its lower part is held, and the cut bonds there are capped with H or OH. That potential chose which silanols to condense, and annealed the top, and r²SCAN+rVV10 then chose among several forms. Here its cell has 60 O, 29 Si, 26 H, 6 C and S in all, on 1.45 nm², which makes 0.69 of the added species per nm². This is one patch of 1.5 nm² of one glass, whose sites differ from each other and from other patches'. It has strained small rings, and hollows about 5 Å deep. The clean face is metastable, as a rearranged form of a slab of 101 atoms lies about 1.6 eV lower in r²SCAN+rVV10.", "definition": "A binding energy is the energy that takes one electron out of that atom's core shell, with the other electrons relaxed and the nuclei held, as in the main line of an X-ray photoelectron spectrum (XPS). It counts from the clean face's vacuum level, with the substrate's own lines held where they are on the clean face, as spectra are aligned in practice. A measured spectrum counts from the sample's Fermi level, and so lies several eV lower, so it's the distances between the lines here, the substrate's included, that compare with one. A shift is this line less the other, so that a positive one is a higher binding energy. Its initial-state part is the change in the depth of the shell's Kohn–Sham level without a hole, and its final-state part is the rest, which is negative where the hole is better screened. Satellites, multiplets and vibrations are left out.", "method": "Plane-wave PAW DFT in VASP 6.6.1, in r²SCAN, HSE06 and PBEsol, all on that one structure, with a cutoff of 450 eV, real-space projectors, Gaussian smearing of 0.05 eV, the Γ point, and the Coulomb kernel cut off across the vacuum. The PAW files are O, Si_GW, H, C and S_GW. Each energy is the difference of two self-consistent total energies, with and without the hole (ΔSCF). The hole is spherical and has no spin, and the rest of the core is frozen. The runs have no spin. The electron leaves the slab. Our own classical correction turns the thin slab, with a hole in every cell, into a thick solid with one hole. It treats the hole as a charge in a layered dielectric (after Komsa and Pasquarello, Phys. Rev. Lett. 110, 095505, 2013), whose permittivity is the slab's own answer to a field in r²SCAN. With a hole the bands' fillings are held, with few or no empty bands, so VASP's warnings of too few bands and of their order are expected. The energy is minimised until a step gains under 3 meV, or for at most 16 steps (twice, if those still gain over 30), in PBEsol from the ground state's orbitals, and then in each other functional from the last one's. That aims at the state which grows out of the ground state, though where the hole pulls an empty level down, electrons can drift into it. Charges are Bader's, from critic2, and count the hole's own. They're only a rough guide to a shift, since a hole makes its atom's basin swell, and the border between two atoms of one element moves easily. So a species' gain of Bader electrons overstates what the hole draws from the slab, most of all where its atom is bonded to the surface. A bond here is a distance within about 0.4 Å of the sum of two covalent radii.", "scale": "The calculation gives only differences, so each functional is made to match one measured line of each element, which no shift depends on: S 2p3/2 at 170.2 eV in H2S gas (as given by Jolly, 1980); C 1s at 290.84 eV in CH4 gas (as given by Wang and Chong, 2025); O 1s at 539.9 eV in H2O gas (as given by Ozaki et al., 2016); Si 2p3/2 at 107.1 eV in SiH4 gas (our estimate from the 107.3 eV that Ozaki et al., 2016 give for Si 2p, which we take for the doublet's centre).", "known_errors": "Our lab check was on OH, water and small molecules on oxides, half of them on TiO₂. r²SCAN missed 14 measured shifts between two lines of one element in one sample by 0.30 eV on average, or 11% of their mean size (HSE06 by 0.31 eV and PBEsol by 0.29 eV), and by 1.1 at most, and had the right sign in 14 of the 14 of 0.2 eV or more. It missed 4 distances between lines of unlike elements by 0.34 eV on average, or 0.16% (HSE06 by 0.26 eV and PBEsol by 0.53 eV), and by 0.5 at most. That met our own marks. It had no case like this one, with such a species on this sort of substrate, so these values' errors may be larger. On the molecules by which we chose the PAW files, r²SCAN's shifts differed on average from those of all-electron PySCF, whose whole core relaxes, by 0.29 eV for S (6%; 6 molecules; 0.05 eV in the final-state part alone), 0.05 eV for C (1%; 10 molecules; 0.03 eV in the final-state part alone), 0.03 eV for O (2%; 8 molecules; 0.05 eV in the final-state part alone) and 0.18 eV for Si (7%; 6 molecules; 0.11 eV in the final-state part alone). In tests on a few insulators and semiconductors, a line moved by 0.03 eV on average and 0.16 at most with the holes twice as far apart, at the same coverage (21 holes, in PBEsol); by 0.03 eV on average and 0.10 at most with a thicker slab (9 holes, in PBEsol); by 0.01 eV on average and 0.08 at most with a finer k-mesh (15 holes, in PBEsol); by 0.03 eV on average and 0.13 at most with a cutoff of 600 eV and exact projectors (9 holes, in r²SCAN). Between our thin slabs of one compound, the distance of the substrate's own lines from each other varies by up to about 0.4 eV (0.7 in SrTiO₃). No shift of a surface species from a free molecule was checked against measurements, and such a one also has the error of the face's vacuum level. The lines are for this coverage, and include the field of the species in the other cells. In three PBEsol tests outside metals, a quarter of the coverage moved a line by 0.14 to 0.37 eV, or 14 to 27% of the species' change to the vacuum level. A line also depends on its structure: bonds 0.02 Å shorter moved one molecule's Hf 4f by 0.22 eV.", "substrate": {"about": "Its own lines are of a hole on one atom near the clean slab's middle, which is only 5 Å under its outermost atoms, moved by their initial-state shifts to the mean of that element's atoms there.", "binding_energy_eV": {"Si 2p3/2": {"r²SCAN": 108.86, "HSE06": 108.91, "PBEsol": 108.59}, "O 1s": {"r²SCAN": 538.2, "HSE06": 538.17, "PBEsol": 538.16}}, "standard_deviation_of_those_atoms'_levels_in_r²SCAN_eV": {"Si": 0.18, "O": 0.16}, "electronic_permittivity_in_the_slab's_middle_in_r²SCAN": 2.3, "change_of_the_vacuum_level_from_the_clean_face's_in_r²SCAN_eV": 0.16}, "lines": [{"line": "S 2p3/2", "atom": "S1", "which_is": "S in HexSH (which has no bond to the surface), bonded to H and C", "atoms_like_it_with_itself": 1, "bond_lengths_ang": {"H": [1.34], "C": [1.83]}, "hydrogen_bonds": ["accepted from O, 2.22 Å from the H", "accepted from O, 2.34 Å from the H"], "height_over_the_clean_face's_outermost_heavy_atom_ang": -0.3, "binding_energy_eV": {"r²SCAN": 169.17, "HSE06": 169.2, "PBEsol": 169.16}, "in_r²SCAN": {"bader_charge_without_and_with_the_hole_e": [-0.08, -0.08], "species'_gain_of_bader_electrons_with_the_hole": 0.13, "correction_for_the_hole's_images_already_included_eV": 2.28}}, {"line": "C 1s", "atom": "C2", "which_is": "C in HexSH (which has no bond to the surface), bonded to 2 H, C and S", "atoms_like_it_with_itself": 1, "bond_lengths_ang": {"H": [1.09, 1.09], "C": [1.52], "S": [1.83]}, "height_over_the_clean_face's_outermost_heavy_atom_ang": 0.0, "binding_energy_eV": {"r²SCAN": 291.08, "HSE06": 291.11, "PBEsol": 291.06}, "in_r²SCAN": {"bader_charge_without_and_with_the_hole_e": [-0.1, -1.07], "species'_gain_of_bader_electrons_with_the_hole": 0.09, "correction_for_the_hole's_images_already_included_eV": 2.31}}, {"line": "C 1s", "atom": "C3", "which_is": "C in HexSH (which has no bond to the surface), bonded to 2 H and 2 C", "atoms_like_it_with_itself": 3, "bond_lengths_ang": {"H": [1.1, 1.1], "C": [1.52, 1.52]}, "height_over_the_clean_face's_outermost_heavy_atom_ang": 0.4, "binding_energy_eV": {"r²SCAN": 289.6, "HSE06": 289.61, "PBEsol": 289.61}, "in_r²SCAN": {"bader_charge_without_and_with_the_hole_e": [0.04, -1.09], "species'_gain_of_bader_electrons_with_the_hole": 0.06, "range_of_the_like_atoms'_initial-state_shifts_from_this_one_eV": [-0.04, 0.19], "correction_for_the_hole's_images_already_included_eV": 2.38}}, {"line": "C 1s", "atom": "C4", "which_is": "C in HexSH (which has no bond to the surface), bonded to 2 H and 2 C", "atoms_like_it_with_itself": 1, "bond_lengths_ang": {"H": [1.09, 1.1], "C": [1.52, 1.52]}, "height_over_the_clean_face's_outermost_heavy_atom_ang": -0.9, "binding_energy_eV": {"r²SCAN": 290.02, "HSE06": 290.03, "PBEsol": 290.02}, "in_r²SCAN": {"bader_charge_without_and_with_the_hole_e": [0.01, -1.07], "species'_gain_of_bader_electrons_with_the_hole": 0.08, "correction_for_the_hole's_images_already_included_eV": 2.27}}, {"line": "C 1s", "atom": "C5", "which_is": "C in HexSH (which has no bond to the surface), bonded to 3 H and C", "atoms_like_it_with_itself": 1, "bond_lengths_ang": {"H": [1.09, 1.09, 1.09], "C": [1.52]}, "height_over_the_clean_face's_outermost_heavy_atom_ang": 1.5, "binding_energy_eV": {"r²SCAN": 289.57, "HSE06": 289.57, "PBEsol": 289.55}, "in_r²SCAN": {"bader_charge_without_and_with_the_hole_e": [-0.01, -1.12], "species'_gain_of_bader_electrons_with_the_hole": 0.04, "correction_for_the_hole's_images_already_included_eV": 2.5}}], "structure": {"about": "In Å, with z along the outward normal. The atoms with lines are numbered, and the rest of the species and the slab's nearest atoms follow.", "cell_ang": [[12.048, 0.0, 0.0], [-0.184, 12.041, 0.0], [0.0, 0.0, 23.0]], "atoms": ["S1 0.00 0.00 0.00", "C2 1.79 -0.19 0.32", "C3 3.02 2.78 0.66", "C4 2.67 0.60 -0.63", "C5 3.34 5.01 1.84", "C 2.71 4.28 0.67", "C 2.48 2.11 -0.60", "H 3.10 6.08 1.81", "H 4.42 4.91 1.83", "H 2.97 4.62 2.80", "H 3.07 4.71 -0.27", "H 1.63 4.42 0.68", "H 4.10 2.63 0.73", "H 2.58 2.33 1.56", "H 2.97 2.55 -1.47", "H 1.42 2.34 -0.70", "H 3.71 0.36 -0.37", "H 2.51 0.22 -1.65", "H 2.02 -1.26 0.27", "H 1.92 0.13 1.36", "H 0.06 -0.16 -1.33", "H -1.48 -1.65 0.09", "H -1.46 1.83 0.10", "O 5.83 11.88 0.29", "O 0.61 -0.99 -3.66", "O 0.63 4.29 -2.21", "H 6.09 12.81 0.17", "O 0.38 1.66 -3.26", "O 5.63 16.51 -0.51", "H 5.54 17.45 -0.74", "Si 5.86 10.96 -1.02", "O 4.68 9.86 -0.91", "O 0.92 6.62 -1.02", "O 5.59 11.87 -2.37", "Si -0.04 0.40 -4.23", "Si -0.15 3.21 -3.15", "O -1.16 4.84 -0.46", "Si -0.17 5.55 -1.53", "O -2.64 -1.10 -2.45", "O 3.23 7.76 -0.94", "O -2.31 -2.15 0.00", "O 6.87 14.22 -0.26", "O 2.79 4.12 -4.30", "O 2.63 6.35 -3.04", "O -2.23 2.40 -0.02"]}, "run_times": ["the ground state of a slab in VASP, in PBEsol and then r²SCAN and then HSE06, with its answer to a field (122 atoms): 1,109 s on 16 vCPUs (AMD EPYC).", "a core hole of a slab in VASP, in PBEsol and then r²SCAN and then HSE06, 5 runs (122 atoms): 652 to 910 s each on 16 vCPUs (AMD EPYC)."]}